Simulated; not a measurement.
{"formula": "Pt9Si2Sb", "space_group": "P4/mmm", "property": "Mössbauer parameters", "of": {"nucleus": "121Sb"}, "method": {"name": "r²SCAN", "program": "dft", "known_error": "In our tests its isomer shifts missed 16 measured ones by 0.5 mm/s on average, and its quadrupole couplings missed 83 measured ones of various elements, three of them Sb's, by 10% in the median."}, "notes": ["The parameters are for atoms at rest. Velocities are for the γ ray of 37.13 keV. The coupling is eQVzz, for the ground level's tabulated quadrupole moment Q of −543 mb (Stone, IAEA, INDC(NDS)-0833, 2021).", "The isomer shift is against InSb, from the density at the nucleus by a straight line that is fitted to the measured shifts of 16 sites. In our tests that line put InSb itself at +0.47 mm/s, and not at zero. How well it ranks similar crystals hasn't been tested.", "Spin–orbit coupling is left out, which can move the gradients at and beside Pt and Sb. In our tests it moved some heavy elements' by next to nothing, and Bi's in Bi₂Se₃ by over half."], "values": {"sites": {"Sb": {"isomer_shift_mm_per_s": 0.46, "quadrupole_coupling_mm_per_s": -2.47, "Vzz_1e21_V_per_m2": 5.64, "asymmetry": 0, "Vzz_axis": "along c"}}}, "structure": {"cell": {"a": 3.953, "c": 11.758}, "sites": [["Pt", "1a", 0, 0, 0], ["Pt", "2e", 0, 0.5, 0.5], ["Pt", "2g", 0, 0, 0.3392], ["Pt", "4i", 0, 0.5, 0.18], ["Si", "2h", 0.5, 0.5, 0.3393], ["Sb", "1c", 0.5, 0.5, 0]], "relaxed_in": "r²SCAN", "starting_structure": "a guess, made by putting other elements into a known structure and scaling its cell"}, "ground_state": {"method": "r²SCAN", "program": "dft", "energy_above_hull_meV_per_atom": 262, "magnetic_order": "none"}, "notes_on_the_results": {"notes": ["By Löwdin's projections, Sb's valence shell holds 1.68 s and 3.10 p electrons, of which the p orbital along the axis of Vzz holds 1.01 electrons, and the two across it 1.04 each on average. These counts move charge from anions to cations, so they compare only between sites with like neighbours, and to about 0.03 electron. In our tests an imbalance of under 0.2 electron followed the gradient poorly. In a few test crystals an s electron was worth about −19 mm/s of shift, and a p electron +1."]}, "run_times": {"this_property": ["r²SCAN single point with electric field gradients (12 atoms, 1,014 k-points): 12 s on 16 vCPUs (AMD EPYC).", "r²SCAN single point with electric field gradients (12 atoms, 486 k-points): 20 s on 4 vCPUs (AMD EPYC).", "r²SCAN single point (12 atoms, 486 k-points): 34 s on 4 vCPUs (Intel Xeon).", "Together these used 6.8 vCPU-minutes."]}}